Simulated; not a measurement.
{"compound": "Ti(C12H26N2O2)(OiPr)2", "formula": "C18H40N2O4Ti", "g_per_mol": 396.4, "ligands_with_charges_guessed_from_their_bond_lengths": {"C12H26N2O2": "CN(CCN(C)CC(C)(C)[O-])CC(C)(C)[O-], bound by 2 N and 2 O", "OiPr": "CC(C)[O-], bound by 1 O"}, "crystal": "The start is a measured structure (at 130 K, Kim et al., 2012, doi:10.1039/c2dt31357j; COD 7020358). As it's used here, it's in P-1 and is made of molecules, with 2 C18H40N2O4Ti in a primitive cell.", "method": "Plane-wave PAW DFT in VASP 6.6.1, at 520 eV, without spin–orbit coupling. rev-vdW-DF2 relaxed the crystal, with its cell and in its starting symmetry unless a mode at Γ proved clearly unstable, and the free molecule. r²SCAN-D4, r²SCAN+rVV10 and, in all but the dearest crystals, PBE0-D4 are single points on those structures. The compound is taken to stay this crystal and to evaporate whole: melting, other crystal forms, the loss of a ligand and decomposition weren't calculated, so a value doesn't show that it can be sublimed. Each molecule is in a cube that keeps it over 9 Å from its images, with a dipole correction. The crystal's k-mesh is 2×2×1 for its energies, in a primitive cell of 9.1×9.2×15.0 Å, and repeats over at least 10.5 Å for its relaxation. PBE0's exact exchange is cut off at 7 Å in both phases. No larger or smaller molecule was tried in the vapour. Its vibrations weren't calculated, so it has no vapour pressure, and the crystal's stability is untested.", "known_errors": ["In a check against measurements, rev-vdW-DF2 met our marks for enthalpies and temperatures, but missed our mark for changes between like compounds. They're mostly halides, carbonyls, cyclopentadienyls and β-diketonates, with no amide or alkoxide. Some vibrations, single points and gases' shapes were redone after its first scores.", "On 69 measured crystals the enthalpy's mean error was 13% in rev-vdW-DF2, 13% in r²SCAN-D4, 19% in r²SCAN+rVV10 and 11% in PBE0-D4, with biases of +8%, +3%, +17% and +3%. Part of that is the measurements', as two of one compound differ by 13% on average, in the 39 that have several. In rev-vdW-DF2 the change between 92 like pairs was off by 14 kJ/mol (81% of its mean size), with the right sign in 40 of the 53 changes of 10 kJ/mol or more.", "On 29, the kelvins at which a measured pressure is reached were off by 8%, 12%, 8% and 12%, in that order of methods, and the pressures by a mean 1.0, 1.6, 1.0 and 1.7 powers of ten. For the 16 metal-organics, hypothetical packings included, log10 of the calculated pressure over the measured one averaged +1.2, +1.9, +0.1 and +2.4, and 9 M(acac)3's entropies of sublimation were 12 to 20% too high, which r²SCAN+rVV10's high enthalpies offset.", "Hypothetical packings were off by 24% in 25 enthalpies and 15% in 6 temperatures, in rev-vdW-DF2. The worst temperature, ZrBr4's, was off by -44%.", "A second DFT program, our DFT code, repeated 44 early crystals' static energies on the same structures. It differed by a mean 1.5% in r²SCAN+rVV10, but was always lower in rev-vdW-DF2: by 4 to 7% for compounds with carbon, and by up to 18% for halides.", "In small crystals, 680 eV (six tested) or finer grids (five) moved the static energies by 0.6% at most. Another 3 Å on the least vacuum and the mesh's least repeat (eleven) moved them by up to 0.3%, or 2% in SbI3. A larger cell for the vibrations moved six crystals' entropies by up to 1.6%, and their lowest optical modes by up to 7%, but in 39 whose first cell had forces of over 0.04 eV/Å it moved the entropy by up to 6%, and in 17 of those a low mode by 10 to 58%. ", "For a random 30 early molecules of over 35 atoms, a longer search of the gas's shapes, from another seed, gained at most 0.6 kJ/mol (0.3% of the static energy). "], "spin": {"net_unpaired_electrons": "0", "about": "No other spin of the crystal's own molecule was calculated."}, "sublimation": [{"change": "Ti(C12H26N2O2)(OiPr)2, crystal → Ti(C12H26N2O2)(OiPr)2, gas", "static_energy_kJ_per_mol": {"rev-vdW-DF2": 123.0, "r²SCAN-D4": 108.9, "r²SCAN+rVV10": 129.0, "PBE0-D4": 102.0, "range": "27.0 kJ/mol, 23% of their mean size"}, "enthalpy_at_298_K_kJ_per_mol_guessed_as_2RT_less": {"rev-vdW-DF2": 118.0, "r²SCAN-D4": 103.9, "r²SCAN+rVV10": 124.0, "PBE0-D4": 97.0, "range": "27.0 kJ/mol, 24% of their mean size"}}], "parts_of_the_first_static_energy_kJ_per_mol": {"parting_the_rigid_molecules_in_rev-vdW-DF2": 125.8, "their_relaxing_in_the_gas_in_rev-vdW-DF2": -2.8, "the_D4_term_of_r²SCAN-D4": 75.1, "the_D4_term_of_PBE0-D4": 115.2}, "in_rev-vdW-DF2": {"mean_bonds_Å": {"measured": {"Ti–O": 1.869, "Ti–N": 2.319}, "relaxed_crystal": {"Ti–O": 1.888, "Ti–N": 2.339}, "gas": {"Ti–O": 1.883, "Ti–N": 2.352}}, "crystal": {"density_g_per_cm3": 1.192, "short_contacts_between_molecules_Å": {"H···H": 2.2, "C···H": 2.85, "C···C": 3.59}, "space_group": "P-1", "hall_symbol": "-P 1", "cell_Å_and_degrees": [9.086, 9.174, 14.979, 105.381, 97.464, 109.187], "fractional_sites": "Ti 0.7424 0.4667 0.2576; O 0.7652 0.6471 0.3586; O 0.5367 0.3920 0.1814; O 0.8355 0.5734 0.1723; O 0.7005 0.3244 0.3325; N 0.0181 0.5306 0.3007; N 0.7684 0.2268 0.1709; C 0.8219 0.8233 0.5203; C 0.5376 0.6376 0.4274; C 0.4594 0.6046 0.1495; C 0.3175 0.3069 0.0456; C 0.9648 0.8655 0.2273; C 0.0692 0.6924 0.1158; C 0.6990 0.0749 0.3584; C 0.4461 0.1011 0.2929; C 0.7142 0.6597 0.4453; C 0.4759 0.4414 0.1071; C 0.9883 0.7026 0.2000; C 0.6255 0.1519 0.2946; C 0.0738 0.5385 0.3994; C 0.7439 0.2042 0.0682; C 0.0887 0.6931 0.2900; C 0.6419 0.0960 0.1893; C 0.0557 0.4063 0.2322; C 0.9307 0.2364 0.2109; H 0.9492 0.8407 0.5269; H 0.7946 0.8292 0.5905; H 0.8048 0.9254 0.5007; H 0.5209 0.7348 0.4020; H 0.4945 0.6424 0.4933; H 0.4644 0.5184 0.3726; H 0.3779 0.5933 0.1980; H 0.4112 0.6446 0.0930; H 0.5776 0.6983 0.1907; H 0.3346 0.1918 0.0158; H 0.2278 0.2845 0.0887; H 0.2704 0.3410 0.9860; H 0.8931 0.8732 0.1648; H 0.9006 0.8723 0.2849; H 0.0810 0.9703 0.2515; H 0.0877 0.5772 0.0906; H 0.1869 0.7938 0.1350; H 0.9924 0.7013 0.0559; H 0.8290 0.1102 0.3652; H 0.6795 0.1164 0.4304; H 0.6431 0.9403 0.3303; H 0.4303 0.1336 0.3663; H 0.3930 0.1643 0.2532; H 0.3827 0.9678 0.2585; H 0.7262 0.5589 0.4695; H 0.5645 0.4598 0.0626; H 0.0184 0.4176 0.4067; H 0.0355 0.6242 0.4477; H 0.2060 0.5796 0.4201; H 0.8314 0.3091 0.0570; H 0.6233 0.1995 0.0413; H 0.7558 0.0900 0.0279; H 0.2166 0.7227 0.2879; H 0.0839 0.7823 0.3542; H 0.6643 0.9811 0.1717; H 0.5289 0.0736 0.1408; H 0.1767 0.4103 0.2601; H 0.0581 0.4366 0.1662; H 0.9625 0.1451 0.1609; H 0.9283 0.2052 0.2766"}, "gas": {"Ti(C12H26N2O2)(OiPr)2": {"search": "The learned potential OrbMol-v2 relaxed 40 shaken starts, with any groups turned, and no other isomer tried. DFT relaxed the shape that it has in the crystal's start, and the potential's lowest. They ended within 0.3 kJ/mol.", "ligand_atoms_at_bonding_distance": "Ti has 2 N and 4 O", "dipole_D": 4.14, "structure_Å": "Ti -0.067 0.156 -0.070; O -1.145 1.366 0.816; O 0.224 0.786 -1.782; O 1.659 0.745 0.528; O -1.535 -1.037 -0.397; N 0.341 -0.909 1.986; N 0.862 -1.902 -0.724; C -2.902 2.344 2.128; C -2.963 2.375 -0.404; C 0.600 3.149 -2.075; C 1.276 1.457 -3.833; C 1.749 2.478 2.191; C 3.463 0.661 2.132; C -2.364 -3.228 -0.980; C -2.210 -1.399 -2.675; C -2.547 1.599 0.844; C 1.119 1.739 -2.342; C 1.982 0.990 1.884; C -1.548 -2.006 -1.428; C -0.891 -1.361 2.653; C 2.232 -1.774 -1.247; C 1.014 0.140 2.779; C -0.062 -2.366 -1.780; C 1.248 -2.046 1.711; C 0.821 -2.790 0.458; H -2.587 1.770 3.014; H -3.988 2.514 2.196; H -2.393 3.321 2.153; H -2.458 3.354 -0.428; H -4.052 2.540 -0.415; H -2.681 1.816 -1.308; H -0.384 3.288 -2.552; H 1.295 3.904 -2.476; H 0.487 3.312 -0.993; H 1.645 0.433 -4.003; H 0.304 1.560 -4.343; H 1.989 2.160 -4.293; H 2.436 3.093 1.590; H 0.713 2.746 1.936; H 1.925 2.698 3.258; H 3.698 -0.395 1.930; H 3.749 0.879 3.174; H 4.083 1.277 1.464; H -1.941 -3.712 -0.087; H -3.387 -2.905 -0.733; H -2.421 -3.983 -1.781; H -3.263 -1.161 -2.457; H -1.685 -0.474 -2.955; H -2.180 -2.102 -3.525; H -3.057 0.613 0.831; H 2.100 1.624 -1.835; H -1.412 -2.090 2.020; H -1.558 -0.499 2.785; H -0.671 -1.811 3.641; H 2.891 -1.366 -0.469; H 2.227 -1.064 -2.084; H 2.623 -2.751 -1.594; H 1.544 -0.304 3.647; H 0.220 0.794 3.165; H 0.064 -3.454 -1.961; H 0.225 -1.834 -2.699; H 1.276 -2.738 2.578; H 2.259 -1.647 1.576; H 1.468 -3.678 0.300; H -0.207 -3.150 0.576"}}}, "run_times": ["r²SCAN single point on a molecule, to choose its spin, in VASP (65 atoms): 68 s on 16 vCPUs (AMD EPYC).", "rev-vdW-DF2 relaxation of a crystal and its cell in VASP (130 atoms): 1,279 s on 16 vCPUs (AMD EPYC).", "single points on a crystal, up to r²SCAN+rVV10, in VASP (130 atoms): 661 s on 16 vCPUs (AMD EPYC).", "single points on a crystal, up to PBE0, in VASP (130 atoms): 2,660 s on 16 vCPUs (AMD EPYC).", "rev-vdW-DF2 single point on a molecule in its crystal's shape, in VASP (65 atoms): 257 s on 16 vCPUs (AMD EPYC).", "a search of a molecule's shapes, with the learned potential OrbMol-v2 (65 atoms): 442 s on 8 vCPUs (AMD EPYC).", "rev-vdW-DF2 relaxation of a molecule in VASP, 2 runs (65 atoms): 591 to 1,170 s each on 16 vCPUs (AMD EPYC).", "single points on a molecule, up to r²SCAN+rVV10, in VASP (65 atoms): 530 s on 16 vCPUs (AMD EPYC).", "single points on a molecule, up to PBE0, in VASP (65 atoms): 290 s on 16 vCPUs (AMD EPYC)."]}